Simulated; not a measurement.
{"formula": "BaAu(HF2)F4", "space_group": "P-1", "property": "band gap", "method": {"name": "HSE06, without phonons or spin–orbit coupling, but for the values that name the coupling", "program": "dft", "known_error": "In our one test on a compound with trivalent Cu, Ag or Au, the mixed-valent AgO, HSE06's gap was a few tenths of an eV narrower than the measured one, though it often overstates other metals' gaps between d levels."}, "notes": ["If this gap lies between the filled and the empty d levels of Au, excitations within that shell can absorb light far below it.", "The change that spin–orbit coupling makes to the gap is from HSE06 made self-consistent with it.", "Coordinates of k are in the reciprocal axes of the conventional cell."], "values": {"band_gap_eV": 4.74, "gap_type": "indirect", "valence_top_at": "zone-boundary point k = (0.5, 0.5, −0.5)", "conduction_bottom_at": "Γ", "least_direct_gap_eV": 4.81, "least_direct_gap_at": "zone-boundary point k = (0.5, 0.5, −0.5)", "band_gap_with_spin_orbit_eV": 4.63, "least_direct_gap_with_spin_orbit_eV": 4.7}, "structure": {"cell": {"a": 4.615, "b": 5.029, "c": 6.28, "alpha": 97.32, "beta": 110.77, "gamma": 90.72}, "sites": [["Ba", "1a", 0, 0, 0], ["Au", "1h", 0.5, 0.5, 0.5], ["H", "1e", 0.5, 0.5, 0], ["F", "2i", 0.144, 0.581, 0.2452], ["F", "2i", 0.2619, 0.1694, 0.469], ["F", "2i", 0.4835, 0.717, 0.9643]], "relaxed_in": "r²SCAN", "starting_structure": "a calculated one from the Alexandria database"}, "ground_state": {"method": "r²SCAN", "program": "dft", "energy_above_hull_meV_per_atom": 11, "band_gap_eV": 3.03, "band_gap_with_spin_orbit_eV": 2.91, "magnetic_order": "none"}, "notes_on_the_results": {"notes": ["In hindsight, the test on AgO probably shows no error of HSE06's."]}, "run_times": {"this_property": ["HSE06 single point with band energies, 2 runs (9 atoms): 5 s (36 k-points, bands at 1 k-point) and 8 s (48 k-points, bands at 5 k-points) on 16 vCPUs (AMD EPYC).", "HSE06+SOC single point with band energies (9 atoms, 36 k-points, bands at 1 k-point): 67 s on 16 vCPUs (Intel Xeon).", "Together these used 21 vCPU-minutes."]}}